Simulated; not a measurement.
{"formula": "SrPuIrO6", "space_group": "P-31c", "property": "electric field gradients and quadrupole couplings", "method": {"name": "r²SCAN+U (U = 1 eV on Pu)", "program": "dft", "known_error": "These runs use the DFT code's usual PAW data, as the ground state did."}, "notes": ["The gradients are for atoms at rest. Vzz is the tensor's principal value of largest size. A coupling is the size of eQVzz/h, for the isotope's tabulated quadrupole moment Q (Stone, IAEA, INDC(NDS)-0833, 2021).", "Spin–orbit coupling is left out, which can move the gradients at and beside Pu and Ir. In our tests it moved some heavy elements' by next to nothing, and Bi's in Bi₂Se₃ by over half.", "The gradient at Ir depends on how its open d shell is filled, which spin–orbit coupling, left out here, can change. In our tests on four salts of Fe with nearly degenerate d orbitals, the splittings were mostly 1.6 to 3 times too large.", "The remaining notes are on the crystal's structure and ground state.", "The magnetic orders were compared without spin–orbit coupling, which is strong on Ir, and can change which is lowest.", "r²SCAN+U can choose the wrong magnetic order, or give one to a crystal that really has none."], "caution": "Some of these results are doubtful; see the notes after them.", "values": {"sites": {"Sr": {"Vzz_1e21_V_per_m2": -4.05, "asymmetry": 0.45, "isotope": "87Sr", "quadrupole_coupling_size_MHz": 29.9, "highest_NQR_line_MHz": 4.89}, "Pu": {"Vzz_1e21_V_per_m2": null}, "Ir": {"Vzz_1e21_V_per_m2": 22.0, "asymmetry": 0.55, "Vzz_axis": "at 18° to its shortest bond (to O)", "isotope": "191Ir", "quadrupole_coupling_size_MHz": 434, "highest_NQR_line_MHz": 228}, "O": {"Vzz_1e21_V_per_m2": 7.86, "asymmetry": 0.97, "isotope": "17O", "quadrupole_coupling_size_MHz": 4.87, "highest_NQR_line_MHz": 1.29}}}, "structure": {"cell": {"a": 5.433, "c": 10.694}, "sites": [["Sr", "2b", 0, 0, 0], ["Pu", "2c", "1/3", "2/3", 0.25], ["Ir", "2d", "2/3", "1/3", 0.25], ["O", "12i", 0.026, 0.3765, 0.6469]], "relaxed_in": "r²SCAN+U (U = 1 eV on Pu)", "starting_structure": "a calculated one from the Alexandria database"}, "ground_state": {"method": "r²SCAN+U", "program": "dft", "energy_above_hull_meV_per_atom": 83, "magnetic_order": "antiferromagnetic", "kind_of_order_is_decided_in_this_method": false}, "notes_on_the_results": {"notes": ["In 10²¹ V/m², Vzz comes out as +28.0 (asymmetry 0.15) at Pu. That isn't given as a value, since the f shell may be partly filled, and this calculation can't be relied on for which of its orbitals are filled.", "By Löwdin's projections in the DFT code, Ir's d orbitals hold 6.73 electrons, and dxy + dx²−y² − (dxz + dyz)/2 − dz² is +0.40, with z along the axis of Vzz. These counts move charge from anions to cations, so they compare only between sites with like neighbours, and to about 0.03 electron. A positive imbalance makes Vzz more positive, but uneven p orbitals, which aren't counted, often outweigh it.", "The gradient at Ir is less sure than the known error says.", "The gradients are those of the magnetic state, whose order, uneven filling of the orbitals or slight distortion can give a site a gradient or an asymmetry that the structure's symmetry forbids. Where it makes a site's atoms differ, the largest is given. Vzz runs from +6.18 to +7.86 at O. An NQR line leaves out the hyperfine field of that order, which would split it.", "Where the asymmetry is near 1, Vzz's sign and axis say little.", "The remaining notes are on the crystal's structure and ground state.", "The ground state's moments on plutonium are the spins alone, without the orbital moments that spin–orbit coupling brings. The real moments on plutonium, and their order, may be quite different, or they may vanish.", "In its magnetic order, a distortion strains the crystal by up to 0.7% and shifts atoms by up to 0.04 Å, which is averaged out in the structure that is given.", "The electrons with a U may settle in several states, and this is the lowest that a search found in this cell.", "The crystal has moments on Ir, which has no U, and in our tests on such compounds the gap in r²SCAN+U was typically a third of HSE06's.", "We don't give the band gap with spin–orbit coupling, which is in doubt."]}, "run_times": {"this_property": ["r²SCAN+U single point with electric field gradients (36 atoms, 72 k-points, spin-polarised): 1.7 min on 16 vCPUs (Intel Xeon).", "r²SCAN+U single point (36 atoms, 72 k-points, spin-polarised): 87 s on 16 vCPUs (Intel Xeon).", "Together these used 50 vCPU-minutes."]}}